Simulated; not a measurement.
{"formula": "ZnAl10O16", "space_group": "R3m", "property": "point defect", "of": {"defect": "Mg on Al's site", "site": ["Al", "3a", 0, 0, 0.6213]}, "method": {"name": "HSE06 supercell at one k-point, with the atoms held where r²SCAN left them after a search in PBEsol, and corrected for its size", "program": "VASP 6.6.1, with our DFT code for the band gap and the permittivities, and pydefect 0.10.1 for the correction", "known_error": "Only two deep acceptors' levels were checked, which were 0.06 and 0.13 eV deeper than measured; it binds localised holes less deeply than our study in r²SCAN, by up to 2 eV in the widest gaps."}, "notes": ["But for a few atoms, the crystal's cell is nearly 2 copies of a smaller one. The smaller cell's bands and phonon branches are folded into this one's zone, so a gap may be direct, or a state or mode lie at Γ, only by that folding.", "Only the nearest neighbours are listed, so longer bonds may be left out.", "The remaining notes are on the crystal's structure and ground state.", "The gap in r²SCAN is typically 20 to 30% too narrow, by our tests."], "caution": "Some of these results are doubtful; see the notes after them.", "structure": {"cell": {"a": 5.656, "c": 27.116}, "sites": [["Zn", "3a", 0, 0, 0.0002], ["Al", "3a", 0, 0, 0.1185], ["Al", "3a", 0, 0, 0.3118], ["Al", "3a", 0, 0, 0.5001], ["Al", "3a", 0, 0, 0.6213], ["Al", "9b", 0.1615, 0.8385, 0.8895], ["Al", "9b", 0.1686, 0.8314, 0.3968], ["O", "3a", 0, 0, 0.1874], ["O", "3a", 0, 0, 0.4344], ["O", "3a", 0, 0, 0.6878], ["O", "3a", 0, 0, 0.9273], ["O", "9b", 0.1542, 0.8458, 0.2676], ["O", "9b", 0.165, 0.835, 0.7629], ["O", "9b", 0.166, 0.834, 0.5237], ["O", "9b", 0.1875, 0.8125, 0.0217]], "relaxed_in": "r²SCAN", "starting_structure": "a calculated one from the Materials Project"}, "values": {"host_band_gap_eV": 6.41, "stable_charges": [0, -1], "further_charges_may_be_stable": true, "transition_levels": [{"charges": "0/-1", "above_valence_band_eV": null, "below_conduction_band_eV": null}]}, "ground_state": {"method": "r²SCAN", "program": "our DFT code", "energy_above_hull_meV_per_atom": 29, "magnetic_order": "none"}, "notes_on_the_results": {"notes": ["Charges from +1 to −1 were calculated, in a supercell of 81 atoms whose images lie 9.6 Å apart. There, at one mean-value k-point, away from Γ, VASP relaxed eleven defect structures with PBEsol, and then, with r²SCAN, the best at each charge that the defect held. A relaxation stops, often at its first step in the second functional, once it is predicted to gain under 4 meV more in the first or 8 meV in the second, and that gain is counted. One that runs out of steps may have up to 50 meV left. The size correction (after Kumagai and Oba) uses a static permittivity of 8.4 to 8.6 by axis. Of three sites it is on the one that is lowest at a charge of −1, by 0.95 and 1.39 eV in PBEsol. Its other charges were started only there, and on another site its levels may differ. Of the six sites that Al has, only three were calculated.", "VASP then ran HSE06 on two of the defect's structures and on the perfect cell, with the atoms held. Those are the states that were stable in r²SCAN or might become so, and the hybrid hasn't tested any other charge. The valence-band top is the perfect cell's highest level, moved by r²SCAN's step from its k-point to the true top, and the gap of 6.4 eV is HSE06's by our DFT code.", "As the Fermi level rises through the gap, the defect's charge goes from 0 to −1. (0/−1) isn't settled: at a charge of 0, the study in r²SCAN, with self-interaction taken out, traps its hole, and the hybrid binds it less than that study does, and by under 0.6 eV if at all, on a structure from that study. It isn't known whether the defect can turn positive.", "Counting from the valence-band top, the study from r²SCAN's energies, in the same gap, has (0/−1) at 1.29 eV. That study's energy at a charge of 0 isn't plain r²SCAN's, whose self-interaction tends to spread a carrier. The trapped hole's energy is taken from its orbital, as calculated in the same structure without that carrier.", "At a charge of −1, it has 4 O at 1.96 to 1.98 Å, where Al had 4 O at 1.81 to 1.84 Å.", "With self-interaction taken out, the study in r²SCAN traps a hole 1.29 eV from the valence-band top, at a charge of 0. Methods can differ by half an eV or more on such a carrier, even on one structure.", "These further numbers aren't settled. A state at a charge of 0 isn't counted, since a carrier is bound less than in r²SCAN with its self-interaction taken out. If it is counted, then by HSE06's own states, at 0 and −1, (0/−1) lies 0.45 eV above the valence-band top.", "No starting structure put a second hole into the first one's distortion, so a state with two may lie lower than any here, which would deepen its level or add one.", "HSE06 often makes so wide a gap too narrow, by a few tenths of an eV or, in the widest, by over 2 eV, so levels may lie further from one edge or both than is given, and one just inside the true gap may be missed."]}, "run_times": {"this_property": ["Our DFT code, r²SCAN single point (27 atoms, 32 k-points): 10 s on 4 vCPUs (Intel Xeon Platinum 8488C).", "Our DFT code, HSE06 single point with band energies (27 atoms, 25 k-points, bands at 1 k-point): 41 s on 16 vCPUs (AMD EPYC).", "Our DFT code, r²SCAN single point with band energies (27 atoms, 108 k-points, bands at 4 k-points): 18 s on 4 vCPUs (AMD EPYC).", "Our DFT code, r²SCAN DFPT Γ-point phonons, permittivity and Born charges with their ground state (27 atoms, 32 k-points, further k-points of its own for the field's response): 43 s on 16 vCPUs (AMD EPYC).", "pydefect, finite-size charge corrections, 15 runs: 1 to 3 s each on 4 vCPUs (AMD EPYC), summing to 30 s.", "Its runs, timed or not, include those on the perfect crystal, and the semilocal search for the defect's structures."]}}